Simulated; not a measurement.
{"formula": "LaAlSn", "space_group": "I4_1md", "property": "relaxed structure and formation energy", "method": {"name": "r²SCAN", "program": "dft", "known_error": "On alloys and other crystals with few anions or none in our tests, it missed measured formation enthalpies by 0.05 eV per atom and volumes by 1.5% on average. Its competing phases and elements may have used any of our builds. Put on one zero, their energies agreed within 0.13 meV per atom in nine of ten, but about one magnetic run in fifty ended in another state."}, "notes": ["A learned potential took the relaxation's first steps, and DFT finished it. No distortion of lower symmetry was looked for, except any that an order of spins or orbitals brings, so the crystal may be unstable against one.", "The values with spin–orbit coupling rest on a further run, with no atom moved. All the others leave it out.", "The hull is built from a list of measured and predicted phases of these elements, in the same method. Most of those were relaxed by a learned potential and then loosely by DFT, which in a few left the potential's cell as it was.", "The formation energy is relative to double hcp La, fcc Al and grey Sn.", "Our list of phases has no other structure of this formula, so none was compared.", "r²SCAN puts grey tin, the reference for Sn, about 0.1 eV per atom too far below white tin, the metal (against the real difference in Mehl et al., arXiv:2010.07168). So a metal's formation energy can be about 0.1 eV too high for each Sn atom, as our fit to measured intermetallics also finds, with a wide scatter. That changes its energy above the hull only where elemental Sn is a competing phase."], "caution": "Some of these results are doubtful; see the notes after them.", "structure": {"cell": {"a": 4.543, "c": 15.708}, "sites": [["La", "4a", 0, 0, 0], ["Al", "4a", 0, 0, 0.4163], ["Sn", "4a", 0, 0, 0.5823]], "relaxed_in": "r²SCAN", "before_relaxation": {"source": "a calculated one from the Alexandria database", "space_group": "I4_1md", "cell": {"a": 4.528, "c": 15.789}, "sites": [["La", "4a", 0, 0, 0], ["Al", "4a", 0, 0, 0.4166], ["Sn", "4a", 0, 0, 0.5824]]}}, "values": {"formation_energy_eV_per_atom": -0.687, "energy_above_hull_meV_per_atom": 0, "cohesive_energy_eV_per_atom": 4.28, "band_gap_eV": 0.0, "states_at_fermi_level_per_eV_per_atom": 0.14, "unenhanced_sommerfeld_coefficient_mJ_per_K2_per_mol_of_atoms": 0.33, "density_g_per_cm3": 5.83, "volume_Å3_per_atom": 27.02, "magnetic_order": "none", "formation_energy_with_spin_orbit_eV_per_atom": -0.69, "band_gap_with_spin_orbit_eV": 0.0, "states_at_fermi_level_with_spin_orbit_per_eV_per_atom": 0.14, "dimensions_of_bonding": 3, "is_polar": true, "nearest_neighbours_Å": {"Al–Sn": 2.61, "La–Al": 3.46}, "neighbours": {"La": "6 Al (2 at 3.46 and 4 at 3.47 Å) and 6 Sn (4 at 3.46 and 2 at 3.48 Å)", "Al": "3 Sn (1 at 2.61 and 2 at 2.63 Å) and 6 La (2 at 3.46 and 4 at 3.47 Å)", "Sn": "3 Al (1 at 2.61 and 2 at 2.63 Å) and 6 La (4 at 3.46 and 2 at 3.48 Å)"}, "lowest_mixture_of_other_formulas": [{"formula": "La2Sn3", "space_group": "P-1", "share_of_atoms": 0.556, "formation_energy_eV_per_atom": -0.837, "structure_is_from": "the Materials Project"}, {"formula": "LaAl3", "space_group": "P6_3/mmc", "share_of_atoms": 0.444, "formation_energy_eV_per_atom": -0.481, "structure_is_from": "the Materials Project"}], "energy_above_that_mixture_meV_per_atom": -9}, "notes_on_the_results": {"notes": ["The states at the Fermi level are averaged over about 0.1 eV. Its bands overlap so little that this average may be what gives it most of them, so they and the Sommerfeld coefficient are only rough.", "The relaxed crystal is itself among the listed phases, one built by analogy with a form of LaAlGe.", "No lower state came from starting with parallel spins.", "It has no gap, as the valence and conduction bands overlap, by at least 0.19 eV.", "With spin–orbit coupling it has no gap, as the valence and conduction bands overlap by at least 0.15 eV. Without it there is none, as they overlap by at least 0.19 eV. The two overlaps come from different k-points, so a change in them needn't all be the coupling's.", "Its bands, in r²SCAN, touch or overlap only slightly, and that functional can close a real gap."]}, "run_times": {"relaxation_and_ground_state": ["The learned potential PET-MAD, first guess at the structure, which DFT may not use (6 atoms): 10 s on 4 vCPUs (AMD EPYC).", "r²SCAN single point, 5 runs (6 atoms): from 8 s (243 k-points, light settings) to 21 s (243 k-points, spin-polarised, light settings) on 4 vCPUs, summing to 69 s.", "r²SCAN relaxation (6 atoms, 243 k-points, 5 steps): 20 s on 4 vCPUs (Intel Xeon).", "r²SCAN relaxation (6 atoms, 512 k-points, 4 steps): 10 s on 16 vCPUs (AMD EPYC).", "r²SCAN single point with band energies (6 atoms, 288 k-points, bands at 129 k-points): 31 s on 4 vCPUs (Intel Xeon).", "r²SCAN single point with band energies (6 atoms, 288 k-points, bands at 548 k-points): 12 s on 16 vCPUs (AMD EPYC).", "r²SCAN single point with band energies, 2 runs (6 atoms, 288 k-points): 14 s (bands at 33 k-points) and 15 s (bands at 32 k-points) on 4 vCPUs (AMD EPYC).", "r²SCAN single point with density of states (6 atoms, 147 k-points, 1,176-point k-mesh for the density of states): 17 s on 4 vCPUs (AMD EPYC).", "r²SCAN+SOC single point with density of states (6 atoms, 147 k-points, 1,176-point k-mesh for the density of states): 31 s on 16 vCPUs (AMD EPYC).", "r²SCAN+SOC single point with band energies (6 atoms, 147 k-points, bands at 12 k-points): 20 s on 4 vCPUs (AMD EPYC).", "Together these used 27 vCPU-minutes."]}}